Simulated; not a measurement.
{"formula": "Sr2AgF6", "space_group": "P-1", "property": "orbital make-up of the electronic states", "method": {"name": "r²SCAN, with Löwdin's projections of the states", "program": "our DFT code", "known_error": "In our tests on 61 crystals, our DFT code and VASP agreed within 0.05 eV on a centre and 1 point on a share nine times in ten, but another choice of orbitals often changes a share by 10 to 60% of itself, and typically moves a centre by 0.1 eV, or by 0.3 for an early metal's d and 0.7 for a metal's p."}, "notes": ["Our DFT code projects the states on free atoms' orbitals, made orthogonal by Löwdin's method, and our own script averages over energy, so counts and shares are approximate.", "A shell's centre is the mean energy of the middle 80% of its filled states, over all its element's atoms, and its marks are the means around their 10% and 90% points. Its count includes its share of the bonds, so a formally empty shell has one too.", "What a shell has below the lowest energy that is counted, as in the 2s bands of N, O and F, is left out, so its count can be short.", "Energies are from the valence-band top, and states are counted down to −12 eV. A shell may have gaps between its marks, so its centre is a mean and needn't be a level. Weight in a distant band can pull a mark far out, and the centre too.", "The shares of the highest filled and the lowest empty state are means over any states that are degenerate with them. Those within 0.3 eV can differ, since a flatter band nearby can outweigh that state.", "The rest of the states lies in shells that aren't named, such as most elements' outer s, or in no orbital, as between the atoms. Most metals' empty p shells aren't projected on, so their neighbours' counts and shares take in part of that weight.", "The empty d shell of Sr is projected on for the shares, and not for the counts.", "The d shell of Sr is wide enough to take in part of the neighbours' states, so its weight in the filled states can be too high.", "The remaining notes are on the crystal's structure and ground state.", "r²SCAN can choose the wrong magnetic order, or give one to a crystal that really has none."], "caution": "The crystal's structure or ground state is in some doubt; see the notes after the results.", "values": {"filled_shells": {"Ag 4d": {"electrons_per_atom": 9.3, "centre_eV": -2.05, "lower_mark_eV": -4.2, "upper_mark_eV": -0.4}, "F 2p": {"electrons_per_atom": 5.7, "centre_eV": -2.28, "lower_mark_eV": -3.7, "upper_mark_eV": -1.1}}, "shares_within_0.3_eV_of_the_valence_band_top_percent": {"F 2p": 49, "Ag 4d": 47, "Sr 4d": 1, "the rest": 2}, "shares_within_0.3_eV_of_the_conduction_band_bottom_percent": {"Ag 4d": 59, "F 2p": 38, "Sr 4d": 1, "the rest": 3}, "shares_of_the_highest_filled_state_percent": {"F 2p": 52, "Ag 4d": 45, "Sr 4d": 1, "the rest": 2}, "shares_of_the_lowest_empty_state_percent": {"Ag 4d": 59, "F 2p": 37, "Sr 4d": 2, "the rest": 2}}, "structure": {"cell": {"a": 4.114, "b": 5.662, "c": 6.735, "alpha": 108.13, "beta": 106.88, "gamma": 95.03}, "sites": [["Ag", "1a", 0, 0, 0], ["Sr", "2i", 0.3312, 0.3316, 0.6682], ["F", "2i", 0.149, 0.4516, 0.3388], ["F", "2i", 0.1936, 0.9481, 0.3156], ["F", "2i", 0.4368, 0.245, 0.0194]], "relaxed_in": "r²SCAN", "starting_structure": "a calculated one from the Alexandria database"}, "ground_state": {"method": "r²SCAN", "program": "our DFT code", "energy_above_hull_meV_per_atom": 47, "magnetic_order": "antiferromagnetic"}, "notes_on_the_results": {"notes": ["The remaining notes are on the crystal's structure and ground state.", "The crystal's relaxation began in space group Immm with 9 atoms in the primitive cell, and didn't keep that symmetry.", "Another structure of this formula, one built by analogy with a form of Sr₂CuF₆, in space group Cmce, lies 44 meV per atom below the crystal.", "Without a U, the gap in r²SCAN of a compound with moments on an open d shell can be several times too narrow."]}, "run_times": {"this_property": ["Our DFT code, r²SCAN single point with density of states, 2 runs (18 atoms, 90 k-points, 700-point k-mesh for the density of states, spin-polarised): 2.2 to 2.8 min each on 16 vCPUs (Intel Xeon).", "Of these, the runs added for the analysis of the shells (methods run: r²SCAN) used 45 vCPU-minutes.", "Of these, the runs added for the analysis of the band edges (methods run: r²SCAN) used 35 vCPU-minutes.", "A calculation may also rest on runs that weren't added for it."]}}